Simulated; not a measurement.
{"formula": "Cu5InSi", "space_group": "P4/mmm", "property": "electric field gradients and quadrupole couplings", "method": {"name": "r²SCAN", "program": "dft", "known_error": "In our tests on 74 crystals, 83 quadrupole couplings of various elements lay typically 10% from the measured ones, and within 25% four times in five, though small ones can be far off."}, "notes": ["The gradients are for atoms at rest. Vzz is the tensor's principal value of largest size. A coupling is the size of eQVzz/h, for the isotope's tabulated quadrupole moment Q (Stone, IAEA, INDC(NDS)-0833, 2021). A site's number counts its element's sites in the structure's order.", "Spin–orbit coupling is left out, which can move the gradients at and beside In. In our tests it moved some heavy elements' by next to nothing, and Bi's in Bi₂Se₃ by over half."], "caution": "Some of these results are doubtful; see the notes after them.", "structure": {"cell": {"a": 3.945, "c": 6.192}, "sites": [["Cu", "1a", 0, 0, 0], ["Cu", "4i", 0, 0.5, 0.2919], ["In", "1c", 0.5, 0.5, 0], ["Si", "1b", 0, 0, 0.5]], "relaxed_in": "r²SCAN", "starting_structure": "a calculated one from the Alexandria database"}, "values": {"sites": {"Cu1": {"Vzz_1e21_V_per_m2": -0.67, "asymmetry": 0.0, "Vzz_axis": "along c", "isotope": "63Cu", "quadrupole_coupling_size_MHz": 3.58, "highest_NQR_line_MHz": 1.79}, "Cu2": {"Vzz_1e21_V_per_m2": -0.22, "asymmetry": 0.5, "Vzz_axis": "along c (towards a neighbouring Cu)", "isotope": "63Cu", "quadrupole_coupling_size_MHz": 1.19, "highest_NQR_line_MHz": 0.618}, "In": {"Vzz_1e21_V_per_m2": -5.64, "asymmetry": 0.0, "isotope": "115In", "quadrupole_coupling_size_MHz": 105, "highest_NQR_line_MHz": 17.6}, "Si": {"Vzz_1e21_V_per_m2": 3.21, "asymmetry": 0.0}}}, "ground_state": {"method": "r²SCAN", "program": "dft", "energy_above_hull_meV_per_atom": 95, "magnetic_order": "none"}, "notes_on_the_results": {"notes": ["At Cu2, a coarser mesh of k-points changes the gradient by 25%.", "By Löwdin's projections, Cu1's d orbitals hold 9.76 electrons, and dxy + dx²−y² − (dxz + dyz)/2 − dz² is −0.01, with z along the axis of Vzz; Cu2's d orbitals hold 9.74 electrons, and dxy + dx²−y² − (dxz + dyz)/2 − dz² is +0.01, with z along the axis of Vzz. These counts move charge from anions to cations, so they compare only between sites with like neighbours, and to about 0.03 electron. A positive imbalance makes Vzz more positive, but uneven p orbitals, which aren't counted, often outweigh it.", "At In and Si, a coarser mesh of k-points may change the gradient by up to a quarter, or by 0.04 × 10²¹ V/m² where it is small."]}, "run_times": {"this_property": ["r²SCAN single point with electric field gradients (7 atoms, 4,050 k-points): 7 s on 16 vCPUs (AMD EPYC).", "r²SCAN single point with electric field gradients (7 atoms, 1,792 k-points): 30 s on 4 vCPUs (Intel Xeon).", "r²SCAN single point (7 atoms, 968 k-points): 34 s on 4 vCPUs (Intel Xeon).", "Together these used 6.1 vCPU-minutes."]}}